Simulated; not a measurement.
{"formula": "LaYIrGe2", "space_group": "C2/m", "property": "orbital make-up of the electronic states", "method": {"name": "r²SCAN, with Löwdin's projections of the states", "program": "our DFT code", "known_error": "In our tests on 61 crystals, our DFT code and VASP agreed within 0.05 eV on a centre and 1 point on a share nine times in ten, but another choice of orbitals often changes a share by 10 to 60% of itself, and typically moves a centre by 0.1 eV, or by 0.3 for an early metal's d and 0.7 for a metal's p."}, "notes": ["Our DFT code projects the states on free atoms' orbitals, made orthogonal by Löwdin's method, and our own script averages over energy, so counts and shares are approximate.", "A shell's centre is the mean energy of the middle 80% of its filled states, over all its element's atoms, and its marks are the means around their 10% and 90% points. Its count includes its share of the bonds, so a formally empty shell has one too.", "Energies are from the Fermi level, and states are counted down to −12 eV, or −17 for La 5d, Y 4d, Ge 4s and Ge 4p. A shell may have gaps between its marks, so its centre is a mean and needn't be a level. Weight in a distant band can pull a mark far out, and the centre too.", "Densities of states are of both spins, and are converged to about 5%, except beside narrow peaks and in dips. Those at the Fermi level are averaged over about 0.1 eV, so beside a steep edge they take in its tail.", "The rest of the states lies in shells that aren't named, such as most elements' outer s, or in no orbital, as between the atoms. Most metals' empty p shells aren't projected on, so their neighbours' counts and shares take in part of that weight.", "The d shells of La and Y are wide enough to take in part of the neighbours' states, so their weight in the filled states and at the Fermi level can be too high.", "The f shell of La is empty in the free atom, so its count is mixed in from other states, and its weight in the filled states and at the Fermi level depends much on the projection.", "These states are calculated without spin–orbit coupling, which would split Ir 5d."], "structure": {"cell": {"a": 10.981, "b": 4.239, "c": 11.094, "beta": 116.69}, "sites": [["La", "4i", 0.2062, 0, 0.1494], ["Y", "4i", 0.4105, 0, 0.6087], ["Ir", "4i", 0.0552, 0, 0.8018], ["Ge", "4i", 0.1165, 0, 0.6076], ["Ge", "4i", 0.4574, 0, 0.0875]], "relaxed_in": "r²SCAN", "starting_structure": "a calculated one from the Open Quantum Materials Database"}, "values": {"filled_shells": {"La 5d": {"electrons_per_atom": 2.1, "centre_eV": -2.52, "lower_mark_eV": -7.4, "upper_mark_eV": -0.3}, "La 4f": {"electrons_per_atom": 0.2, "centre_eV": -1.66, "lower_mark_eV": -4.4, "upper_mark_eV": -0.2}, "Y 4d": {"electrons_per_atom": 1.9, "centre_eV": -2.34, "lower_mark_eV": -7.1, "upper_mark_eV": -0.4}, "Ir 5d": {"electrons_per_atom": 8.1, "centre_eV": -2.59, "lower_mark_eV": -4.1, "upper_mark_eV": -1.0}, "Ge 4s": {"electrons_per_atom": 1.4, "centre_eV": -8.73, "lower_mark_eV": -10.1, "upper_mark_eV": -4.7}, "Ge 4p": {"electrons_per_atom": 3.0, "centre_eV": -2.71, "lower_mark_eV": -5.7, "upper_mark_eV": -0.6}}, "states_at_the_fermi_level_per_eV_per_atom": 0.51, "mean_states_per_eV_per_atom_in_ranges_from_the_fermi_level": {"−1.5 to 0 eV": 0.69, "−0.3 to 0 eV": 0.66, "0 to 0.3 eV": 0.44, "0 to 1.5 eV": 0.54}, "shares_at_the_fermi_level_percent": {"Ge 4p": 27, "La 5d": 24, "Ir 5d": 20, "Y 4d": 18, "La 4f": 3, "Ge 4s": 1, "the rest": 7}, "states_at_the_fermi_level_per_eV_per_atom_of_its_element": {"La 5d": 0.61, "La 4f": 0.081, "Y 4d": 0.45, "Ir 5d": 0.5, "Ge 4s": 0.015, "Ge 4p": 0.34}}, "ground_state": {"method": "r²SCAN", "program": "our DFT code", "energy_above_hull_meV_per_atom": 21, "magnetic_order": "none"}, "notes_on_the_results": {"notes": ["Within 1.5 eV of the Fermi level the density of states, per eV and atom and averaged over about 0.1 eV, is highest (0.92) at −1.45 eV. It stays above half of that from −1.78 to +0.08 eV, which reaches beyond those 1.5 eV. Within 1.5 eV of the Fermi level it is lowest (0.36) at +0.35 eV."]}, "run_times": {"this_property": ["Our DFT code, r²SCAN single point with density of states (10 atoms, 9×9×9 k-mesh, 17×17×17 k-mesh for the density of states): 2.0 min on 16 vCPUs (AMD EPYC)."]}}